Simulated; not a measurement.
{"formula": "YScRuPt", "space_group": "P4mm", "property": "Bader charges", "method": {"name": "r²SCAN, with Bader's analysis of the density", "program": "our DFT code", "known_error": "In our tests on over 100 crystals, our DFT code's and VASP's mean charges of an element differed by 0.01 e in the median, and by about 0.3 e at most, in perchlorates, where our DFT code's match a calculation with all the electrons."}, "notes": ["A Bader charge is not an oxidation state: in a salt it's usually smaller, and in an alloy it also counts how the atoms share the space.", "Our own script averages the atoms' charges, and gives any maximum of the density on a bond between two like atoms of a non-metal or metalloid to those atoms.", "Electrons between the atoms, as in an electride, count as an atom's unless the density has a maximum there.", "The values leave out spin–orbit coupling."], "values": {"mean_charges_e": {"Y": 1.61, "Sc": 1.59, "Ru": -1.55, "Pt": -1.64}, "mean_basin_volumes_Å3": {"Y": 14.0, "Sc": 10.2, "Ru": 24.1, "Pt": 25.9}}, "structure": {"cell": {"a": 3.359, "c": 6.578}, "sites": [["Y", "1a", 0, 0, 0], ["Sc", "1a", 0, 0, 0.4855], ["Ru", "1b", 0.5, 0.5, 0.2629], ["Pt", "1b", 0.5, 0.5, 0.7265]], "relaxed_in": "r²SCAN", "starting_structure": "a calculated one from the Alexandria database"}, "ground_state": {"method": "r²SCAN", "program": "our DFT code", "energy_above_hull_meV_per_atom": 43, "magnetic_order": "none"}, "run_times": {"this_property": ["Our DFT code, r²SCAN single point with Bader charges (4 atoms, 2,744 k-points): 29 s on 4 vCPUs (AMD EPYC)."]}}